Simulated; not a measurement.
{"formula": "PbTiO3", "space_group": "P2_1/m", "property": "elastic stiffness", "method": {"name": "r²SCAN, from the stresses under strains of about 1% with the atoms relaxed, at 0 K", "program": "dft", "known_error": "In our tests of r²SCAN on semiconductors and insulators without moments, the bulk modulus was typically 6% from the measured one (167 crystals), and the shear modulus 4%, mostly too high (57)."}, "notes": ["The constants are the independent ones, in Voigt's notation, with x along a and y in the plane of a and b.", "The first three moduli are a polycrystal's, as Hill's means of Reuss's and Voigt's bounds, and they give the sound speeds and the Debye temperature. The hydrostatic bulk modulus is a single crystal's, in the limit of zero pressure. The minimum conductivity is Cahill's estimate of what vibrations alone would carry in the same solid fully disordered, at high temperature, and isn't the crystal's.", "An elastically stable crystal can still have unstable vibrations.", "The values leave out spin–orbit coupling.", "The remaining notes are on the crystal's structure and ground state.", "In a wide-gap oxide of Ti, V, Nb, Ta, Mo or W, the gap in r²SCAN is typically 0 to 15% below the measured edge of absorption, by our tests.", "With spin–orbit coupling a gap in r²SCAN is usually too narrow, so it needn't be nearer the real one than the gap without."], "caution": "Some of these results are doubtful; see the notes after them.", "structure": {"cell": {"a": 6.2, "b": 3.839, "c": 6.677, "beta": 106.03}, "sites": [["Pb", "2e", 0.0757, 0.25, 0.2832], ["Ti", "2e", 0.4552, 0.25, 0.8094], ["O", "2e", 0.1678, 0.25, 0.6315], ["O", "2e", 0.5461, 0.25, 0.1196], ["O", "2e", 0.6721, 0.25, 0.687]], "relaxed_in": "r²SCAN", "starting_structure": "a calculated one from the Alexandria database"}, "values": {"bulk_modulus_GPa": 53.4, "shear_modulus_GPa": 34.4, "young_modulus_GPa": 84.9, "poisson_ratio": 0.23, "elastically_stable": true, "elastic_constants_GPa": {"C11": 117, "C12": 52.2, "C13": 21.9, "C22": 156, "C23": 39.6, "C33": 65.0, "C44": 45.5, "C55": 15.3, "C66": 67.3, "C15": 7.1, "C25": 16.0, "C35": 11.1, "C46": -4.9}, "density_g_per_cm3": 6.59, "hydrostatic_bulk_modulus_GPa": 43.9, "bulk_modulus_bounds_GPa": [43.9, 62.8], "shear_modulus_bounds_GPa": [28.2, 40.6], "universal_anisotropy_index": 2.6, "bulk_over_shear_modulus": 1.55, "young_moduli_along_x_y_z_GPa": [97.8, 114, 50.7], "linear_compressibilities_along_x_y_z_per_TPa": [5.71, 2.38, 14.7], "longitudinal_sound_speed_km_per_s": 3.88, "transverse_sound_speed_km_per_s": 2.28, "mean_sound_speed_km_per_s": 2.53, "debye_temperature_K": 304, "minimum_lattice_thermal_conductivity_W_per_m_K": 0.76}, "measured": ["Measured on TiPbO3 (P4mm): Debye temperature 337 K (polycrystal, calorimetric, specific heat).", "Measured on PbTiO3 (tetragonal perovskite, P4mm): Poisson's ratio 0.2.", "Measured on PbTiO3 (perovskite, P4mm): Poisson's ratio 0.2 (ceramic, approximate).", "Measured on PbTiO3 (P4mm): Young's modulus 81 GPa (298 K).", "Measured on PbTiO3 (tetragonal perovskite, P4mm): bulk modulus 88 GPa (single crystal, Brillouin light scattering).", "Measured on PbTiO3 (P4mm): bulk modulus 81.56 GPa.", "Measured on PbTiO3 (tetragonal perovskite, P4mm): bulk modulus 82.4 GPa (powder, 298 K, Birch-Murnaghan fit, K0' fixed at 4, diamond-anvil X-ray diffraction).", "Measured on PbTiO3 (P4mm): density 7.9 g/cm³ (single crystal).", "Measured on PbTiO3 (P4mm): density 7.78 g/cm³ (ceramic)."], "ground_state": {"method": "r²SCAN", "program": "dft", "energy_above_hull_meV_per_atom": 19, "magnetic_order": "none"}, "notes_on_the_results": {"notes": ["The crystal is so anisotropic that its polycrystal's moduli are only a rough guide.", "The remaining notes are on the crystal's structure and ground state.", "The crystal lies 19 meV per atom above another structure of this formula, a measured one (COD 2107521) in space group P4mm."]}, "run_times": {"this_property": ["r²SCAN relaxation in a fixed cell for the elastic constants, 9 runs (10 atoms, 120 k-points): from 5 s (1 step) to 23 s (7 steps) on 16 vCPUs (AMD EPYC), summing to 1.9 min."]}}